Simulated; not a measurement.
{"formula": "CrMn2Zn", "space_group": "Fm-3m", "property": "Bader charges", "method": {"name": "r²SCAN, with Bader's analysis of the density", "program": "our DFT code", "known_error": "In our tests on over 100 crystals, our DFT code's and VASP's mean charges of an element differed by 0.01 e in the median, and by about 0.3 e at most, in perchlorates, where our DFT code's match a calculation with all the electrons."}, "notes": ["A Bader charge is not an oxidation state: in a salt it's usually smaller, and in an alloy it also counts how the atoms share the space.", "Our own script averages the atoms' charges, and gives any maximum of the density on a bond between two like atoms of a non-metal or metalloid to those atoms.", "Electrons between the atoms, as in an electride, count as an atom's unless the density has a maximum there.", "The remaining notes are on the crystal's structure and ground state.", "r²SCAN can give a metal moments that are too large, or that the real one lacks, and can choose the wrong order.", "r²SCAN's large moments on Mn made several metals' volumes over 5% too large in our tests."], "caution": "The crystal's structure or ground state is in some doubt; see the notes after the results.", "structure": {"cell": {"a": 6.106}, "sites": [["Cr", "4a", 0, 0, 0], ["Mn", "8c", 0.25, 0.25, 0.25], ["Zn", "4b", 0.5, 0.5, 0.5]], "relaxed_in": "r²SCAN", "starting_structure": "a calculated one from the Alexandria database"}, "values": {"mean_charges_e": {"Cr": 0.11, "Mn": 0.16, "Zn": -0.42}, "mean_basin_volumes_Å3": {"Cr": 14.2, "Mn": 13.8, "Zn": 15.0}}, "ground_state": {"method": "r²SCAN", "program": "our DFT code", "energy_above_hull_meV_per_atom": 0, "magnetic_order": "ferrimagnetic"}, "notes_on_the_results": {"notes": ["The remaining notes are on the crystal's structure and ground state.", "The crystal's relaxation moved far from the starting structure.", "The crystal's relaxation began in space group I4/mmm with 4 atoms in the primitive cell, and ended within 0.03 Å of the higher symmetry of space group Fm-3m."]}, "run_times": {"this_property": ["Our DFT code, r²SCAN single point with Bader charges (4 atoms, 16×16×16 k-mesh, spin-polarised): 53 s on 4 vCPUs (Intel Xeon)."]}}